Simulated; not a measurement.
{"formula": "ErNi2B2", "space_group": "C2/c", "property": "surface energy and work function", "of": {"face": "(3 1 0)", "termination": "NiB2, with Er at 0.14 Å beneath it as cut"}, "method": {"name": "r²SCAN on a slab", "program": "our DFT code", "known_error": "In our r²SCAN tests, work functions were 0.2 eV too low on average and up to 0.7 (37 faces of 16 crystals), and five elements' mean surface energies within 21% of measurement; compounds' are untested."}, "notes": ["The slab has no spin, so any moment that Ni would take up at the face is left out.", "The surface stress is rough: in our test on one face of a metal, it went from 0.8 to 1.9 N/m with the mesh and the thickness.", "The slab is bare and stoichiometric. A learned potential (PET-OMat) chose its cut and starting positions, from which r²SCAN relaxed it. A reconstruction may have been missed, and no other thickness was tried.", "The remaining notes are on the crystal's structure and ground state.", "Er is calculated as trivalent, with its 4f electrons held in the core, so their moment and levels are left out. Its PAW file is pslibrary's, regenerated with an added f projector that was set by agreement with VASP."], "structure": {"cell": {"a": 8.325, "b": 5.186, "c": 6.808, "beta": 126.87}, "sites": [["Er", "4e", 0, 0.1195, 0.25], ["Ni", "8f", 0.1263, 0.405, 0.7003], ["B", "8f", 0.17, 0.3264, 0.0247]], "relaxed_in": "r²SCAN", "starting_structure": "a calculated one from the Materials Project", "slab": {"atoms": 60, "thickness_A": 12.2, "surface_cell": {"a": 6.81, "b": 8.82, "gamma": 73.6}}}, "values": {"surface_energy_J_per_m2": 2.21, "work_function_eV": 4.21, "tensile_surface_stress_averaged_over_directions_N_per_m": 1.9, "outer_atoms_move_out_from_slab_middle_A": {"B": {"least": -0.16, "greatest": -0.05}, "Ni": -0.41}}, "ground_state": {"method": "r²SCAN", "program": "our DFT code", "energy_above_hull_meV_per_atom": 0, "magnetic_order_without_4f_moments": "none"}, "notes_on_the_results": {"notes": ["The cut breaks 24.3 Er–Ni (2.78 to 3.31 Å), 13.9 Er–B (2.67 to 2.85 Å), 10.4 Ni–B (2.00 to 2.02 Å), 6.9 Ni–Ni (2.44 to 2.57 Å) and 1.7 B–B (1.75 Å) bonds per nm², for the two new faces together."]}, "run_times": {"this_property": ["The learned potential PET-OMat, first guess at the structure, which DFT may not use (10 atoms): 6 s on 4 vCPUs (Intel Xeon).", "The learned potential PET-OMat, screening and relaxations of candidate slabs, 3 runs (at most 112 atoms): from 42 s (1 face) to 2.9 min (15 faces) on 16 vCPUs, summing to 4.4 min.", "Our DFT code, r²SCAN relaxation in a fixed cell, 3 runs (cell with vacuum): from 51 s (30 atoms, 48 k-points, 5 steps) to 3.2 min (60 atoms, 30 k-points, 11 steps) on 16 vCPUs (AMD EPYC), summing to 5.2 min.", "Our DFT code, r²SCAN single point, 6 runs: from 32 s (10 atoms, 1,728 k-points) to 2.1 min (60 atoms, 56 k-points, cell with vacuum) on 16 vCPUs (AMD EPYC), summing to 6.9 min.", "Together these used 4.4 vCPU-hours.", "These runs were for 3 cuts of its faces together."]}}